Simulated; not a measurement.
{"step": "Co(iPr-dad)2* → Co(iPr-dad)* + iPr-dad*", "abbreviations": {"iPr-dad": "1,4-diisopropyl-1,4-diazabutadiene, C8H16N2"}, "face": "CoSi₂(110)", "about": "Part of a network of reactions for the thermal atomic layer deposition of CoSi2 on itself. The slab was cut from the crystal at rev-vdW-DF2's lattice (a = 5.349 Å), and is 7.6 Å thick, with its lowest 60% of atoms held and Co and Si outermost. In rev-vdW-DF2 its surface energy is 16% above that of the lowest face that was tried, (111), at chemical potentials midway between those of the film's equilibria with its two neighbouring solids. In rev-vdW-DF2's tests of this slab with Cl, CO and an adatom, a finer k-mesh than the energies' moved an energy of adsorption by up to 0.03 eV (1.8%), a wider cell (where the site was the same) by 0.02 eV (1.3%), and more held layers by 0.03 eV (1.8%), where the percentages are of those energies' mean size.", "method": "Plane-wave PAW DFT in our DFT code. rev-vdW-DF2 made the structures and vibrations, from starts that learned potentials proposed, and r²SCAN+rVV10, optB88-vdW and RPBE are single points on those structures. optB88-vdW is close kin to rev-vdW-DF2, so their agreement shows little, and RPBE has no dispersion, so it binds large fragments too weakly. A star marks what is adsorbed. Each fragment is alone in its cell on a clean face, where a film that grows is crowded and rough. Energies are electronic, with no zero-point energy unless they say so. The slab is Co40Si80, with its lowest 72 atoms held, in a cell of 1.62 nm² by 30 Å, with a dipole correction. Its k-mesh is 2×2 shifted for structures and 2×2 shifted for energies, which are extrapolated from a Gaussian smearing of 0.2 eV. Each energy had a search for lower electronic states. rev-vdW-DF2's also tested for a magnet, and the other methods have spin only where it found one. Wavenumbers are with the slab held still, so by the reduced mass the stretch of a bond to one of its atoms is too low, by up to about half where that atom is much the lighter. Reactants and products are each at their lowest found, and apart, from runs that aren't among those timed here. For a metal complex that any cycle doses, a whole silane, H2, O2, O3 and N2O, that is only among the forms in which it lands from the gas. Free molecules and solids were relaxed in rev-vdW-DF2 too, in cells and meshes of their own, and each method has one cutoff for them and the slab. Atoms count as bonded within 1.22 times the sum of their covalent radii plus 0.1 Å, and hollows of different stacking aren't told apart.", "search": "The learned potential PET-MAD began 64 scans, and refined the lowest. Another learned potential climbed from 32 copies of the lowest tops. DFT tried 2 of the lowest paths, and a lower one may exist. Moves between sites and conformers are taken to be faster than the step. One calculator jumped between all these structures, which is the likely cause of any warning on its trajectory's energy.", "known_errors": ["Against 15 barriers of small molecules on Ru, Rh, Ir and NiAl, derived from measurements (three are those of functionals that match molecular beams, one of them RPBE), the mean absolute error was 0.41 eV (46% of the mean size) in rev-vdW-DF2, 0.50 (55%) in r²SCAN+rVV10, 0.35 (39%) in optB88-vdW and 0.16 (18%) in RPBE. On average rev-vdW-DF2 put the 7 from the gas 0.56 eV (77%) too low, the 5 splittings on the surface 0.29 eV (31%) too low and the 3 recombinations 0.28 eV (22%) too high. In rev-vdW-DF2, 29 differences between them of over 0.2 eV (0.87 on average) were 58% off, and 86% had the right sign. So rev-vdW-DF2 missed our pass mark (0.2 eV and 25%, with differences under 50% off and 85% right in sign). RPBE met it. Trends between faces are barely tested. No measured case had a halogen, a precursor or a large ligand, or was on Mo or a silicide.", "In all 26 whole reactions that were checked against tabulated enthalpies (of metal halides, carbonyls and RuO₄), all four methods put the way from the gaseous precursor to the film too far uphill, by a mean 1.6 to 1.9 eV a molecule (47% to 57% of the mean size). Their spread doesn't show this error, and how it's shared among the steps is unknown.", "A random 162 steps were searched again on PET-MAD alone, about three times as hard and from another seed. In rev-vdW-DF2 its top was over 0.1 eV lower (about 14% of a typical barrier) in 24, and that much higher in 11. Only 10 of the lower ones were converged saddles that lead to the products, and those were at most 0.5 eV lower.", "As a test of the program alone, VASP made r²SCAN+rVV10 single points on the same structures for 1099 steps of smaller fragments without spin. Its barriers differed from our DFT code's by a mean 0.004 eV (0.6% of their mean size), and by at most 0.03."], "outcome": "The top is a saddle that was converged on DFT's forces, with a negative curvature along its mode. DFT relaxations from its two sides gave the structures before and after it. Those could stop at 0.05 eV/Å, so either may be a shelf and no true minimum.", "top_above_the_reactants_eV": {"rev-vdW-DF2": 0.89, "r²SCAN+rVV10": 0.59, "optB88-vdW": 0.92, "RPBE": 0.52, "range": "0.40 eV, 55% of their mean size (0.33 eV without RPBE)"}, "top_above_the_free_molecule_eV": {"rev-vdW-DF2": -1.01, "r²SCAN+rVV10": -1.7, "optB88-vdW": -1.14, "RPBE": 1.99, "range": "3.69 eV, 253% of their mean size (0.69 eV without RPBE)", "signs": "differ, but only by RPBE's"}, "reaction_energy_eV": {"rev-vdW-DF2": -3.81, "r²SCAN+rVV10": -3.72, "optB88-vdW": -3.46, "RPBE": -3.68, "range": "0.35 eV, 10% of their mean size (0.35 eV without RPBE)", "signs": "agree"}, "rates": {"about": "By transition-state theory, at kT/h over the highest in free energy of the top and the two sides, with no tunnelling, diffusion or count of equivalent paths. Where two fragments meet, a constant is per site, and is to be multiplied by both coverages. The adsorbate's atoms vibrate harmonically on a rigid slab, with imaginary modes and those under 50 cm⁻¹ raised to that, which understates the entropy of what is loosely bound.", "°C": [200, 300, 400], "forward": {"rev-vdW-DF2_zero_point_change_to_the_top_eV": -0.09, "rev-vdW-DF2_prefactor_over_the_top_at_300_°C_per_s": "1.2e+14", "log10_rate_constant_per_s": {"rev-vdW-DF2": [5.5, 7.0, 8.2], "r²SCAN+rVV10": [8.6, 9.6, 10.4], "optB88-vdW": [5.1, 6.8, 7.9], "RPBE": [9.4, 10.3, 10.9], "range": [4.3, 3.5, 3.0], "range_without_RPBE": [3.5, 2.8, 2.5]}}, "backward": {"rev-vdW-DF2_zero_point_change_to_the_top_eV": -0.06, "rev-vdW-DF2_prefactor_over_the_top_at_300_°C_per_s": "1.4e+13", "log10_rate_constant_per_s": {"rev-vdW-DF2": [-36.3, -27.6, -21.5], "r²SCAN+rVV10": [-32.3, -24.3, -18.7], "optB88-vdW": [-33.0, -24.9, -19.2], "RPBE": [-31.1, -23.3, -17.8], "range": [5.2, 4.3, 3.7], "range_without_RPBE": [4.0, 3.3, 2.8]}}, "from_the_gas": {"about": "Of an ideal gas that is trapped at every collision, and then either leaves or takes this step, on 15 sites a nm².", "collisions_per_site_and_s_at_10_Pa": [4400.0, 4000.0, 3700.0], "log10_chance_per_collision": {"rev-vdW-DF2": [0.0, -0.7, -1.9], "r²SCAN+rVV10": [0.0, 0.0, 0.0], "optB88-vdW": [0.0, -0.1, -1.0], "RPBE": [-30.8, -27.0, -24.3], "range": [30.8, 27.0, 24.3], "range_without_RPBE": [0.0, 0.7, 1.9]}}}, "in_rev-vdW-DF2": {"apart": {"Co(iPr-dad)2*": "N to 1 Si (×2); C to 1 Co (×2)", "Co(iPr-dad)*": "Co to 4 Co and 6 Si; N to 1 Co; C to 1 Si; N to 1 Si", "iPr-dad*": "N to 2 Si; N to 1 Co and 1 Si"}, "along_the_path": {"before": {"eV_against_the_top_on_the_structures_mesh": -0.46, "parting_Co1–N38_Å": 2.09, "bonded": "Co to 1 Co and 1 Si; N to 1 Si (×2); C to 1 Co (×2)"}, "top": {"eV_against_the_top_on_the_structures_mesh": 0.0, "parting_Co1–N38_Å": 2.42, "bonded": "Co to 1 Co and 1 Si; N to 1 Si (×2); C to 1 Co (×2)"}, "after": {"eV_against_the_top_on_the_structures_mesh": -1.81, "parting_Co1–N38_Å": 4.94, "bonded": "Co to 1 Co and 2 Si; N to 1 Si (×2); C to 1 Co (×2)"}}, "at_the_top": {"bonds_to_the_slab_Å": {"Co1–Co(s)": [2.49], "Co1–Si(s)": [2.85], "N38–Si(s)": [1.89], "C39–Co(s)": [2.07], "C41–Co(s)": [2.09], "N43–Si(s)": [1.81]}, "own_bonds_Å": {"C2–C6": 1.53, "C6–C8": 1.52, "Co1–N12": 2.03, "C6–N12": 1.48, "N12–C13": 1.32, "C13–C15": 1.42, "Co1–N17": 2.03, "C15–N17": 1.32, "N17–C18": 1.48, "C18–C20": 1.54, "C18–C24": 1.54, "C28–C32": 1.52, "C32–C34": 1.53, "C32–N38": 1.5, "N38–C39": 1.44, "C39–C41": 1.43, "C41–N43": 1.41, "N43–C44": 1.47, "C44–C46": 1.53, "C44–C50": 1.52}, "bader_charge_e": -1.06, "bader_charges_e": {"Co1": 0.74, "C2": 0.02, "C6": 0.33, "C8": 0.01, "N12": -1.09, "C13": 0.52, "C15": 0.52, "N17": -1.08, "C18": 0.34, "C20": 0.02, "C24": 0.03, "C28": -0.01, "C32": 0.29, "C34": 0.01, "N38": -1.28, "C39": 0.19, "C41": 0.27, "N43": -1.37, "C44": 0.33, "C46": 0.02, "C50": 0.0}, "work_function_eV": {"clean": 5.1, "with_it": 3.56}, "d_band_centre_of_the_bonded_atoms_when_clean_eV": -1.16, "moment_of_the_cell_μB": 2.07, "largest_move_of_a_slab_atom_Å": 0.32, "wavenumbers_cm-1": "42i 49 52 59 68 82 87 93 99 106 112 126 138 142 146 149 158 166 169 176 191 206 220 222 229 238 257 263 283 289 300 313 315 323 324 336 349 382 397 405 411 420 432 442 467 468 477 551 565 582 610 631 698 750 783 795 808 826 851 873 877 892 894 901 903 904 913 917 923 931 934 953 977 980 1051 1055 1079 1081 1095 1106 1106 1139 1141 1144 1149 1150 1153 1167 1239 1242 1251 1265 1267 1287 1289 1312 1316 1319 1338 1339 1343 1345 1357 1361 1363 1365 1370 1374 1398 1408 1418 1421 1423 1424 1426 1433 1435 1439 1441 1445 1447 1457 1458 1459 1465 1472 1522 2513 2662 2847 2901 2926 2930 2935 2942 2945 2946 2955 2969 2982 2983 2992 3000 3001 3002 3003 3004 3012 3013 3029 3031 3035 3043 3047 3053 3064 3078 3082 3101", "structure_Å": "Co1 0.00 0.00 2.28; C2 -1.09 3.55 3.55; H3 -1.32 4.60 3.31; H4 -1.04 3.43 4.64; H5 -1.91 2.94 3.16; C6 0.25 3.18 2.90; H7 0.13 3.28 1.81; C8 1.35 4.15 3.32; H9 1.41 4.26 4.42; H10 1.11 5.14 2.90; H11 2.33 3.85 2.93; N12 0.51 1.75 3.17; C13 1.40 1.47 4.11; H14 2.06 2.23 4.53; C15 1.39 0.17 4.65; H16 1.94 -0.04 5.57; N17 0.60 -0.72 4.08; C18 0.19 -1.87 4.92; H19 -0.15 -2.65 4.22; C20 1.26 -2.43 5.86; H21 2.20 -2.65 5.35; H22 0.88 -3.36 6.31; H23 1.46 -1.74 6.69; C24 -1.01 -1.43 5.78; H25 -1.42 -2.29 6.33; H26 -0.68 -0.68 6.51; H27 -1.80 -0.98 5.18; C28 -2.87 0.39 2.97; H29 -2.28 0.43 3.90; H30 -2.35 1.00 2.21; H31 -3.85 0.88 3.15; C32 -3.09 -1.03 2.49; H33 -3.80 -0.98 1.62; C34 -3.82 -1.89 3.52; H35 -4.33 -2.75 3.06; H36 -3.17 -2.24 4.33; H37 -4.61 -1.26 3.97; N38 -1.80 -1.59 1.95; C39 -1.71 -3.03 2.04; H40 -2.55 -3.50 2.56; C41 -0.56 -3.86 2.00; H42 -0.68 -4.82 2.50; N43 0.76 -3.44 1.74; C44 1.89 -4.07 2.44; H45 2.41 -4.75 1.70; C46 1.51 -5.02 3.57; H47 2.42 -5.33 4.08; H48 1.02 -5.92 3.18; H49 0.84 -4.56 4.31; C50 2.92 -3.00 2.81; H51 2.47 -2.20 3.41; H52 3.77 -3.45 3.34; H53 3.32 -2.53 1.90; Co(s) 0.81 -0.54 -0.02; Si(s) -1.32 -1.35 0.14; Co(s) -1.51 -3.80 0.13; Si(s) 0.75 -2.84 0.03"}}, "notes": ["Co(iPr-dad)2* is taken as it lands from the gas, with no full bond from its Co to the slab. A form with one may be much lower, and may be the one in which it lands on another face.", "In RPBE the reactant lies above the free molecule at this structure, so that method's rates here mean little."], "run_times": ["a search for a fragment's poses with the learned potential PET-MAD (173 atoms): 3,213 s on 16 vCPUs (Intel Xeon).", "a search for a step's saddles with the learned potential PET-MAD (173 atoms): 7,397 s on 16 vCPUs (Intel Xeon).", "rev-vdW-DF2 search for a saddle and its ends in our DFT code, with the learned potential PET-MAD choosing the steps (173 atoms): 26,866 s on 16 vCPUs (Intel Xeon).", "rev-vdW-DF2 relaxation of a slab in our DFT code (120 atoms): 55 s on 16 vCPUs (AMD EPYC).", "rev-vdW-DF2 single point on a slab in our DFT code, with a search for lower electronic states, 3 runs (120 to 173 atoms): 47 to 652 s each on 16 vCPUs (AMD EPYC, Intel Xeon).", "r²SCAN+rVV10 single point on a slab in our DFT code, with a search for lower electronic states, 2 runs (120 to 173 atoms): 257 to 1,568 s each on 16 vCPUs (AMD EPYC, Intel Xeon).", "optB88-vdW single point on a slab in our DFT code, with a search for lower electronic states, 2 runs (120 to 173 atoms): 238 to 505 s each on 16 vCPUs (AMD EPYC, Intel Xeon).", "RPBE single point on a slab in our DFT code, with a search for lower electronic states, 2 runs (120 to 173 atoms): 39 to 537 s each on 16 vCPUs (AMD EPYC).", "searches for saddles and their ends with a learned potential, and not DFT (173 atoms): 37 s on one shared H100.", "rev-vdW-DF2 force constants of an adsorbate by finite differences in our DFT code, 9 runs (173 atoms): 1,463 to 3,579 s each on 16 vCPUs (AMD EPYC, Intel Xeon)."]}